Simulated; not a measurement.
{"what": "the Ge 2p and N 1s XPS lines at a defect", "defect": "a dangling bond on Ge, backed by three Ge", "place": "0.9 Å into the Ge from interface 2, Ge(001) under nitrided GeO₂", "stack": "nitrided GeO₂ on Ge(001)", "model": "The clean cell has 193 atoms and is 11.4 × 11.4 Å in the plane. It repeats 17 Å of Ge and 11 Å of amorphous GeO₂, with no vacuum. In the plane the Ge has r²SCAN's lattice constant (a = 5.677 Å). The film is one small, fully bonded network of about 3.6 g/cm³, which stands in for the glass. It has five N atoms near interface 1 and three near interface 2, but its band edges and permittivity are taken as the pure oxide's. The channel's atoms with one, two and three bonds to O or N number 1, 7 and 0 at interface 1, and 4, 3 and 1 at interface 2. The cell is one of 48 networks that were annealed by switching bonds under a model of springs, with four H atoms on chosen sorts of site. The learned potential PET-MAD relaxed the lowest, and r²SCAN chose among eight for a low energy, a clean gap, a small field in the channel and a usual density. The cell was aged until 47 anneals and pushes with PET-MAD proposed nothing that r²SCAN put 0.01 eV lower. r²SCAN then relaxed its atoms and its period. A real interface has many local structures, and this is only one.", "method": "XPS binding energies by ΔSCF in VASP 6.6.1, with plane waves to 420 eV and PAW potentials, in the screened hybrid HSE06, the meta-GGA r²SCAN and the GGA PBEsol, each self-consistent. A binding energy is the total energy with one core electron taken from one atom, less the ground state's, with the atoms held. The valence electrons relax about the hole. The hole is spherical and has no spin, and the other core electrons are frozen, so there are no multiplets, spin–orbit splittings, satellites or widths. The structures were relaxed beforehand in our DFT code's HSE06. The runs have the one k-point (¼, ¼, ¼). The electron leaves the cell, and the hole's periodic images are removed by this study's own solution of Komsa and Pasquarello's model, with the layers' calculated optical permittivities. That leaves a lone hole at its nearest interface, with the thick layer on each side going on for ever, and with any layer of under 8.5 Å between them as it is. No layer has free carriers. The defect has the lowest form that a search found near its site, from starts that were built by rule or proposed by learned potentials. It's named as it was built, and its bonds show what it became. Only a few of the added and near atoms have a hole. Most near ones were picked for a bond to an added atom or for the largest change of their potential in our DFT code, so they aren't typical. Each charge has the spin that a search for lower electronic states found in our DFT code, and keeps it with the hole. Of the charges that stayed at the defect, those given are up to three that HSE06 has lowest as the Fermi level crosses the gap of Ge, with the one at its top, and the neutral one of a bare O vacancy. None under −4 was tried, and those over +4 only for some impurities and added protons. The defect's own images are removed by that model too, with static permittivities, and its cell is lined up with the clean stack at the far atoms. The PAW files are Ge_d_GW, H, N and O. VASP's warning from BRMIX comes once, as a charged cell's run starts from neutral atoms' densities, and is harmless there. Where mixing didn't settle, a run went on by direct minimisation, and any error from FEXCP is that first try's.", "known_errors": "Against measurements, this study's HSE06 values (r²SCAN's at metals) were off on average by 0.32 eV (28.4%) in 55 shifts of atoms at interfaces or defects (with the right sign in 50 of the 51 of 0.3 eV or more), 0.33 eV (12.1%) in 16 shifts between layers (with the right sign in 16 of the 16 of 0.3 eV or more) and 0.42 eV (42% of a typical shift of 1 eV) in 38 lines counted from another element's or from a metal's Fermi level. Our marks are 25% with nine right signs in ten for each of the first two groups, and 0.5 eV for the third. By those, the first misses. Without GeO₂'s values, whose miss led us to change Ge's PAW file, the first group was 0.29 eV (26.6%) off, and the first misses. 49 more measured values have no calculated one. A measured peak's assignment to a bonding is itself often inferred, and some were measured on another shell, as Ga's and Ge's 3d. Of the shifts in the first two groups, Ge's 5 were 0.70 eV (39%) off, too small. As a test of the frozen core, HSE06's shifts between gas molecules were set against all-electron ΔSCF in PySCF: Ge 2p was, on average over 4 shifts, 0.04 eV (1%) too large; N 1s was, on average over 5 shifts, 0.07 eV (2%) off. In r²SCAN, a cell of twice the area moved six shifts in three clean stacks by up to 0.04 eV (4% of a shift of 1 eV), and a 4 × 4 mesh of k-points by up to 0.01. A shift between two layers includes this model's interface dipole. Its error can only be judged from the band offsets, which have the functional's own error too. Over this study's defects the size checks average 0.02, 0.03 and 0.07 eV at charges 0, ±1 and ±2 (about 9, 3 and 6% of the initial-state changes), though far-reaching forms have none. At ±3 and ±4, where few have one, the correction for the defect's images averages 0.4 eV (25%). No higher charge has one, so those are the least sure. ", "notes": ["An unpaired electron splits the lines of the atoms that it lies on, and the values are of the mean.", "A hole and its periodic images can pull an empty level under the filled ones, and the lowest state then has electrons in that level, which sudden photoemission need not put there. Where that happened or was likely, or the run didn't settle, the value is instead that of the state which direct minimisation reaches from the ground state's orbitals, with no empty bands, of which VASP warns. That is so in r²SCAN and PBEsol for Ge113 in the clean stack and Ge120 in the clean stack.", "No value is given where it wasn't run, as r²SCAN's hole had drawn electrons into an empty level. That is so in HSE06 for Ge8 in charge 0.", "No value is given where the hole pulls an empty level under the filled ones, and draws electrons into it, which sudden photoemission need not do. That is so in r²SCAN and PBEsol for Ge8 in charge 0, and in PBEsol for N105 in charge 0."], "conventions": "A shift is positive where the binding energy is higher, and counts from a layer's mean line in the clean stack: Ge 2p from that of the Ge. A mean line is that of the layer's regular inner atoms, with their mean initial state and the mean screening of up to three of them. A shift's initial-state part is that of the core's Kohn–Sham level in the ground state, and its final-state part is the rest, which comes from how the hole is screened. Each binding energy is calculated as a difference from the same line in a gas, and put on an absolute scale by the measured N 1s at 405.56 eV in NH₃ (as given in Huang, J. Chem. Theory Comput., 20, 7990, 2024). A shift uses no measured value. The valence edge of Ge is its bulk's, at the layer's middle in the clean stack, in each functional's own bands, and a crystal's includes spin–orbit coupling. Its distance from this cell's last filled level is our DFT code's, with r²SCAN's for PBEsol. A measurement from the Fermi level is higher by that level's height over the edge. An IAO charge is an atom's charge in our DFT code's intrinsic atomic orbitals, in HSE06, without the hole. Atoms keep their numbers in the clean stack. A depth counts from the plane that divides two layers, which an interface's own atoms can lie on either side of. Both interfaces are Ge(001) under nitrided GeO₂. Added atoms follow the last. A change is an atom's binding energy with the defect, less its own in the clean stack. Places in Å count from the defect's centre, with z across the layers. A size check is what a cell of twice the area, relaxed again, would add to a line's initial-state part, going by the potential at that atom in our DFT code's HSE06. The values don't include it.", "mean_lines_of_the_clean_stack": [{"line": "Ge 2p", "layer": "Ge", "inner_atoms": 64, "of_which_a_hole_counts_in_the_mean": 1, "shift_eV": "the zero", "Ge 2p binding energy from the valence edge of Ge, less that of gaseous GeH₄ from the vacuum, eV": {"HSE06": -7.54, "r²SCAN": -7.46, "PBEsol": -7.23}, "standard_deviation_of_their_initial_state_shifts_in_PBEsol_eV": 0.05, "slope_of_the_layer's_initial_state_shifts_along_z_in_PBEsol_eV_per_nm": 0.0, "part of the line that is screening by the other layers, in the continuum model, eV": 0.02}, {"line": "Ge 2p", "layer": "amorphous GeO₂", "inner_atoms": 10, "of_which_a_hole_counts_in_the_mean": 3, "shift_eV": {"HSE06": 2.38, "r²SCAN": 2.33, "PBEsol": 2.11}, "Ge 2p binding energy from the valence edge of Ge, less that of gaseous GeH₄ from the vacuum, eV": {"HSE06": -5.17, "r²SCAN": -5.13, "PBEsol": -5.12}, "standard_deviation_of_their_initial_state_shifts_in_PBEsol_eV": 0.13, "slope_of_the_layer's_initial_state_shifts_along_z_in_PBEsol_eV_per_nm": -0.04, "part of the line that is screening by the other layers, in the continuum model, eV": -0.23}], "the_same_atoms_in_the_clean_stack": [{"atom": "Ge8", "place": "1.0 Å into the Ge from interface 2", "bonds_angstrom": {"H99": 1.518, "Ge14": 2.445, "Ge11": 2.462, "Ge1": 2.545}, "iao_charge": 0.09, "Ge 2p shift, eV": {"HSE06": 0.02, "r²SCAN": 0.01, "PBEsol": -0.04}, "parts_of_PBEsol's_shift_eV": {"initial_state": -0.14, "final_state": 0.1}}, {"atom": "N105", "place": "0.9 Å into the amorphous GeO₂ from interface 2", "bonds_angstrom": {"Ge111": 1.824, "Ge131": 1.858, "Ge1": 1.89}, "bond_angles_degrees": [108, 122, 129], "iao_charge": -0.95, "N 1s binding energy from the valence edge of Ge, eV": {"HSE06": 397.59, "r²SCAN": 397.69, "PBEsol": 397.99}}], "with_the_defect": [{"charge": "0", "net_spin_moment_mu_B": 1, "hirshfeld_spins_in_dft's_HSE06": {"Ge8": 0.47}, "Fermi levels at which our DFT code's HSE06 has it lowest of the charges that stayed at the defect, in eV over the valence edge of Ge where that layer comes nearest, in a gap of 0.67 eV": [0.0, 0.06], "place": "0.9 Å into the Ge from interface 2", "atoms_with_a_hole": [{"atom": "Ge8", "which": "0.0 Å from the defect's centre", "place": "0.9 Å into the Ge from interface 2", "bonds_angstrom": {"Ge11": 2.472, "Ge14": 2.485, "Ge1": 2.589}, "bond_angles_degrees": [101, 105, 109], "iao_charge": 0.06, "size_check_eV": -0.01}, {"atom": "N105", "which": "3.7 Å from the defect's centre", "place": "0.9 Å into the amorphous GeO₂ from interface 2", "bonds_angstrom": {"Ge111": 1.819, "Ge131": 1.853, "Ge1": 1.884}, "bond_angles_degrees": [109, 121, 129], "iao_charge": -0.96, "N 1s binding energy from the valence edge of Ge, eV": {"HSE06": 397.55, "r²SCAN": 397.64}, "change_eV": {"HSE06": -0.04, "r²SCAN": -0.05}, "size_check_eV": 0.0}], "near_atoms_angstrom": {"Ge8": [0.0, 0.0, 0.0], "Ge11": [0.84, -1.82, 1.45], "Ge14": [-1.9, 0.85, 1.37], "Ge1": [1.88, 1.78, 0.0], "O163": [0.2, -2.01, -2.2], "Ge22": [-0.53, 2.22, 2.9], "N105": [2.52, 2.15, -1.73], "O185": [0.71, 0.53, -3.63], "Ge19": [2.31, -0.59, 2.95], "Ge137": [-0.05, -1.05, -3.66], "Ge9": [0.84, 3.56, 1.35], "Ge111": [2.3, 0.94, -3.08], "Ge10": [3.64, 0.76, 1.39], "O182": [2.91, -0.65, -2.75], "Ge3": [2.18, -3.41, 0.21], "Ge5": [-2.98, 2.76, 0.33], "O188": [-1.72, -0.53, -3.66]}, "PBEsol's initial-state changes of the near atoms' lines, with no hole, eV": {"Ge8 2p": -0.04, "Ge11 2p": -0.12, "Ge14 2p": 0.03, "Ge1 2p": -0.11, "O163 1s": 0.15, "Ge22 2p": 0.02, "N105 1s": -0.07, "O185 1s": 0.0, "Ge19 2p": -0.05, "Ge137 2p": 0.0, "Ge9 2p": -0.04, "Ge111 2p": -0.03, "Ge10 2p": -0.06, "O182 1s": 0.01, "Ge3 2p": -0.03, "Ge5 2p": -0.01, "O188 1s": -0.03}}, {"charge": "−1", "net_spin_moment_mu_B": 0, "Fermi levels at which our DFT code's HSE06 has it lowest of the charges that stayed at the defect, in eV over the valence edge of Ge where that layer comes nearest, in a gap of 0.67 eV": [0.07, 0.67], "place": "0.5 Å into the Ge from interface 2", "atoms_with_a_hole": [{"atom": "Ge8", "which": "0.0 Å from the defect's centre", "place": "0.5 Å into the Ge from interface 2", "bonds_angstrom": {"Ge14": 2.532, "Ge11": 2.538, "Ge1": 2.636}, "bond_angles_degrees": [92, 95, 100], "iao_charge": -0.07, "Ge 2p shift, eV": {"HSE06": -0.96, "r²SCAN": -0.95, "PBEsol": -0.81}, "parts_of_PBEsol's_shift_eV": {"initial_state": -0.83, "final_state": 0.02}, "change_eV": {"HSE06": -0.98, "r²SCAN": -0.96, "PBEsol": -0.77}, "parts_of_PBEsol's_change_eV": {"initial_state": -0.69, "final_state": -0.08}, "size_check_eV": -0.02}, {"atom": "N105", "which": "3.7 Å from the defect's centre", "place": "0.9 Å into the amorphous GeO₂ from interface 2", "bonds_angstrom": {"Ge111": 1.818, "Ge131": 1.847, "Ge1": 1.917}, "bond_angles_degrees": [109, 118, 132], "iao_charge": -0.96, "N 1s binding energy from the valence edge of Ge, eV": {"HSE06": 397.22, "r²SCAN": 397.35, "PBEsol": 397.71}, "change_eV": {"HSE06": -0.38, "r²SCAN": -0.34, "PBEsol": -0.28}, "parts_of_PBEsol's_change_eV": {"initial_state": -0.29, "final_state": 0.01}, "size_check_eV": -0.02}], "near_atoms_angstrom": {"Ge8": [0.0, 0.0, 0.0], "Ge14": [-1.65, 0.9, 1.69], "Ge11": [0.93, -1.66, 1.68], "Ge1": [1.94, 1.76, 0.3], "O163": [0.41, -2.04, -1.95], "Ge137": [0.14, -1.03, -3.36], "O185": [0.92, 0.54, -3.4], "O188": [-1.52, -0.51, -3.37], "N105": [2.67, 2.2, -1.42], "Ge111": [2.47, 0.98, -2.76], "O182": [3.09, -0.6, -2.42], "Ge22": [-0.38, 2.3, 3.23], "Ge5": [-2.82, 2.8, 0.7], "Ge3": [2.3, -3.31, 0.55], "Ge19": [2.44, -0.53, 3.23], "Ge9": [1.02, 3.61, 1.67], "Ge10": [3.76, 0.86, 1.7]}, "PBEsol's initial-state changes of the near atoms' lines, with no hole, eV": {"Ge8 2p": -0.69, "Ge14 2p": -0.37, "Ge11 2p": -0.4, "Ge1 2p": -0.51, "O163 1s": -0.09, "Ge137 2p": -0.18, "O185 1s": -0.21, "O188 1s": -0.19, "N105 1s": -0.29, "Ge111 2p": -0.22, "O182 1s": -0.22, "Ge22 2p": -0.25, "Ge5 2p": -0.24, "Ge3 2p": -0.25, "Ge19 2p": -0.27, "Ge9 2p": -0.31, "Ge10 2p": -0.29}}], "agreement_of_the_functionals_on_the_changes": {"margin": 0.1, "all methods": {"on_each_atom's_sign": {"agree": 2, "disagree": 0, "too_close_to_tell": 1}, "on_each_pair's_order": {"agree": 3, "disagree": 0}}, "r²SCAN against HSE06": {"on_each_atom's_sign": {"agree": 2, "disagree": 0, "too_close_to_tell": 1}, "on_each_pair's_order": {"agree": 3, "disagree": 0}, "mean_difference": 0.0167, "mean_absolute_difference_as_percent_of_the_mean_size": 5.0, "mean_absolute_difference_in_changes_between_atoms_as_percent_of_their_mean_size": 5.3}, "PBEsol against HSE06": {"on_each_atom's_sign": {"agree": 2, "disagree": 0}, "on_each_pair's_order": {"agree": 1, "disagree": 0}, "mean_difference": 0.155, "mean_absolute_difference_as_percent_of_the_mean_size": 22.8, "mean_absolute_difference_in_changes_between_atoms_as_percent_of_their_mean_size": 18.3}}, "median minutes for one hole on 32 CPUs, with each functional starting from the last one's orbitals": {"PBEsol": 6.8, "r²SCAN": 9.2, "HSE06": 59.8}, "run_times": ["single points of the ground state in VASP, in PBEsol, then r²SCAN, then HSE06, 3 runs (192 to 193 atoms): 3,796 to 10,119 s each on 32 vCPUs (AMD EPYC).", "single points with a core hole in VASP, in PBEsol, then r²SCAN, then HSE06, 9 runs (192 to 193 atoms): 2,824 to 9,877 s each on 32 vCPUs (AMD EPYC, Intel Xeon).", "single points with a core hole and no empty bands in VASP, from PBEsol's ground state, in PBEsol, then r²SCAN, 2 runs (193 atoms): 1,636 to 1,991 s each on 32 vCPUs (AMD EPYC).", "single points with a core hole in VASP, in PBEsol, then r²SCAN (192 atoms): 3,062 s on 32 vCPUs (AMD EPYC)."]}